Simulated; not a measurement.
{"material": "amorphous Sr₀.₆Zr₀.₄O₁.₀₂N₀.₂₅ on GaN", "family": "amorphous insulators on GaN and silicon carbide", "design": {"channel": "GaN", "host": "Sr", "guest": "Zr", "share": 0.4, "nitrogen": 0.2}, "what": "one cell of amorphous Sr₀.₆Zr₀.₄O₁.₀₂N₀.₂₅", "formula": "Sr27Zr18N12O45", "method": "Quenched from the melt with the learned potential PET-MAD, which also gave the vibrations, and relaxed with its cell in r²SCAN (our DFT code). The gap with vibrations is from one snapshot, so its difference from the gap at rest is noisy. A gap is at Γ. It passes over one filled level for every 20 anions, and up to as many empty ones that are spread over fewer than ten atoms. The optical permittivity is from r²SCAN in VASP.", "check_against_measurements": {"summary": "Barriers for holes were compared with 18 photoemission values from three groups, mostly of simple oxides on GaN. A change of insulator within one group's values was 0.63 eV off, against 1.03 eV for predicting no change, but among the metal oxides alone it was hardly better than predicting no change. Barriers for electrons failed the same check (1.6 eV off, no better than no change), and oxynitrides, the interface's own dipole and the other properties are unchecked.", "properties": {"barrier for holes": {"bar": "missed, with an error in a change of 0.63 eV, where 0.5 was allowed and predicting no change gives 1.03", "least_change_taken_as_resolved": "0.65 eV"}}, "failed": {"barrier for electrons": "an error in a change of 1.63 eV, against a bar of 0.50 and 1.60 for predicting no change"}}, "known_limit": "Against 12 measured cases on GaN and SiC, ten of this method's conduction edges were within about 0.8 eV, as often high as low. MgO's was about 3 eV too low, and that of an oxide of Al and Ti 1.5 eV too high. So a change in the barrier for electrons between insulators was no better than predicting none.", "caveats": ["By our own rule, a cell is partly crystallised if its cations' strongest Bragg peak is over half a perfect crystal's. Glassy ones have 0.15 to 0.4 of it, and some lie between.", "The hybrid's gaps of these glasses can miss those of real films by about 2 eV either way. Silica's is 9.9 eV against a measured 8.9 (Afanas'ev and Stesmans, 2000), and MgO's barriers on GaN are 2.3 eV for holes and 0.1 for electrons, against a measured 1.2 and 2.8 (Supardan and colleagues, 2019)."], "quench_ps": 13.8, "partly_crystallised": false, "density_g_cm3": 4.481, "optical_permittivity_zz": 3.879, "gap_ev": {"r2scan": 2.337, "hse06": 3.096, "dielectric_dependent_pbe0": 3.872, "dielectric_dependent_pbe0_with_vibrations": 3.695}, "cations": {"Sr": {"anions_around": 5.407, "median_bond_angstrom": 2.535}, "Zr": {"anions_around": 5.167, "median_bond_angstrom": 2.096}}, "largest_force_left_ev_angstrom": 0.053, "structure_from_learned_potential": {"lattice_angstrom": [[12.325, 0.0, 0.0], [0.0, 12.325, 0.0], [0.0, 0.0, 12.325]], "sites_fractional": [["O", 0.342, 0.1057, 0.0809], ["Sr", 0.6446, 0.3736, 0.5632], ["Sr", 0.581, 0.8008, 0.5327], ["O", 0.7792, 0.2335, 0.9222], ["Sr", 0.1718, 0.4138, 0.3279], ["Zr", 0.1639, 0.8638, 0.3502], ["O", 0.0148, 0.5736, 0.1249], ["Sr", 0.1271, 0.4732, 0.6006], ["O", 0.9262, 0.4991, 0.8769], ["O", 0.7781, 0.5001, 0.6443], ["Sr", 0.9913, 0.6409, 0.2995], ["O", 0.5091, 0.9793, 0.5476], ["O", 0.5223, 0.4761, 0.4322], ["O", 0.5006, 0.7288, 0.8498], ["Zr", 0.5924, 0.8626, 0.8833], ["Sr", 0.822, 0.5708, 0.0405], ["O", 0.3234, 0.5422, 0.0034], ["N", 0.7323, 0.9584, 0.9515], ["Sr", 0.032, 0.1414, 0.4793], ["N", 0.4504, 0.31, 0.0394], ["O", 0.8851, 0.7198, 0.9286], ["Sr", 0.4084, 0.1592, 0.8867], ["O", 0.2687, 0.9448, 0.2563], ["Zr", 0.8214, 0.1218, 0.6313], ["N", 0.6778, 0.1908, 0.6949], ["O", 0.5466, 0.8076, 0.339], ["Zr", 0.6866, 0.4566, 0.271], ["O", 0.227, 0.3293, 0.6783], ["O", 0.0083, 0.4949, 0.4395], ["O", 0.788, 0.4048, 0.1561], ["Sr", 0.5166, 0.6145, 0.0123], ["Zr", 0.414, 0.5193, 0.5691], ["Zr", 0.5428, 0.0994, 0.6543], ["N", 0.7648, 0.8735, 0.2036], ["O", 0.2437, 0.8212, 0.9641], ["O", 0.7682, 0.4648, 0.4136], ["O", 0.0661, 0.1225, 0.1274], ["Zr", 0.6831, 0.999, 0.1087], ["O", 0.3101, 0.4127, 0.4844], ["Sr", 0.9506, 0.9659, 0.1393], ["Zr", 0.4775, 0.1792, 0.1422], ["O", 0.5921, 0.1276, 0.015], ["O", 0.2758, 0.5879, 0.6422], ["O", 0.3958, 0.1952, 0.2873], ["O", 0.3603, 0.4523, 0.2594], ["Zr", 0.7029, 0.1009, 0.8627], ["Sr", 0.9009, 0.2494, 0.0782], ["O", 0.2921, 0.8801, 0.4686], ["Zr", 0.2766, 0.7319, 0.5505], ["Sr", 0.3592, 0.9077, 0.0825], ["Sr", 0.2197, 0.1376, 0.2576], ["O", 0.9723, 0.8139, 0.7547], ["Sr", 0.0779, 0.7426, 0.0413], ["Zr", 0.8709, 0.5489, 0.5179], ["N", 0.9361, 0.235, 0.6393], ["Sr", 0.3005, 0.6767, 0.8379], ["O", 0.0494, 0.9455, 0.4251], ["O", 0.5698, 0.0549, 0.2246], ["Sr", 0.0128, 0.7911, 0.5757], ["Zr", 0.2938, 0.2482, 0.5616], ["N", 0.1992, 0.3265, 0.1135], ["N", 0.552, 0.0137, 0.8006], ["O", 0.3964, 0.1597, 0.6855], ["N", 0.5866, 0.3197, 0.2623], ["Sr", 0.4529, 0.623, 0.3217], ["Sr", 0.0999, 0.2044, 0.7527], ["O", 0.1926, 0.118, 0.5955], ["O", 0.8011, 0.1036, 0.1628], ["Sr", 0.3152, 0.9813, 0.6359], ["O", 0.2137, 0.1047, 0.8832], ["Sr", 0.0969, 0.4665, 0.9832], ["Sr", 0.1376, 0.9192, 0.843], ["Zr", 0.6349, 0.7746, 0.2038], ["Sr", 0.4414, 0.9802, 0.3606], ["Sr", 0.6456, 0.3433, 0.0181], ["Sr", 0.6495, 0.6025, 0.7679], ["O", 0.9841, 0.9194, 0.9605], ["O", 0.0502, 0.2716, 0.9369], ["N", 0.564, 0.837, 0.064], ["Zr", 0.1618, 0.1902, 0.0187], ["Sr", 0.8512, 0.8973, 0.3849], ["O", 0.8644, 0.7053, 0.4637], ["N", 0.6314, 0.6024, 0.2011], ["Sr", 0.7098, 0.1594, 0.3285], ["N", 0.4279, 0.6778, 0.5159], ["N", 0.8186, 0.0692, 0.4749], ["O", 0.5245, 0.4831, 0.6732], ["O", 0.0597, 0.8142, 0.2315], ["Sr", 0.84, 0.357, 0.7778], ["Zr", 0.9685, 0.6407, 0.8074], ["O", 0.1111, 0.6327, 0.8699], ["O", 0.2298, 0.8139, 0.6852], ["O", 0.1543, 0.7126, 0.4344], ["Zr", 0.339, 0.4114, 0.0982], ["O", 0.7123, 0.7978, 0.7931], ["O", 0.4686, 0.2507, 0.5016], ["Zr", 0.4517, 0.339, 0.3594], ["Zr", 0.8576, 0.8765, 0.8631], ["O", 0.1878, 0.2461, 0.4179], ["O", 0.9835, 0.6042, 0.6432], ["O", 0.6615, 0.5163, 0.9353], ["O", 0.833, 0.0243, 0.7702]]}, "structure_after_r2scan": {"lattice_angstrom": [[12.221, 0.26, -0.366], [0.26, 12.105, -0.003], [-0.366, -0.003, 12.281]], "sites_fractional": [["O", 0.334, 0.1129, 0.086], ["Sr", 0.6886, 0.3747, 0.5597], ["Sr", 0.6267, 0.8199, 0.5542], ["O", 0.7669, 0.2306, 0.9343], ["Sr", 0.1264, 0.4307, 0.2801], ["Zr", 0.1774, 0.8557, 0.3547], ["O", 0.0205, 0.5525, 0.1307], ["Sr", 0.1559, 0.5114, 0.5497], ["O", 0.9224, 0.4879, 0.8717], ["O", 0.8061, 0.536, 0.6539], ["Sr", 0.941, 0.6611, 0.2701], ["O", 0.5151, 0.9899, 0.5558], ["O", 0.5399, 0.471, 0.439], ["O", 0.4887, 0.7333, 0.8507], ["Zr", 0.5757, 0.8736, 0.8743], ["Sr", 0.8219, 0.5641, 0.0281], ["O", 0.3001, 0.5555, 0.021], ["N", 0.7226, 0.9499, 0.9494], ["Sr", 0.0111, 0.1488, 0.4772], ["N", 0.438, 0.3161, 0.0397], ["O", 0.83, 0.6935, 0.8776], ["Sr", 0.402, 0.1746, 0.8816], ["O", 0.2761, 0.9328, 0.259], ["Zr", 0.8151, 0.1111, 0.6432], ["N", 0.6767, 0.1887, 0.7073], ["O", 0.5665, 0.8077, 0.3476], ["Zr", 0.6887, 0.4499, 0.27], ["O", 0.1806, 0.3502, 0.6629], ["O", 0.0039, 0.5244, 0.4108], ["O", 0.7915, 0.3978, 0.1593], ["Sr", 0.5076, 0.619, 0.0111], ["Zr", 0.4476, 0.5147, 0.5813], ["Zr", 0.5388, 0.1347, 0.6243], ["N", 0.7818, 0.8378, 0.1943], ["O", 0.2441, 0.8205, 0.9641], ["O", 0.7779, 0.4693, 0.4142], ["O", 0.0726, 0.1059, 0.1233], ["Zr", 0.6799, 0.9849, 0.1085], ["O", 0.3491, 0.3904, 0.504], ["Sr", 0.9593, 0.9435, 0.1347], ["Zr", 0.4763, 0.1825, 0.1473], ["O", 0.5879, 0.1289, 0.0244], ["O", 0.3084, 0.5887, 0.6482], ["O", 0.3983, 0.1936, 0.2999], ["O", 0.354, 0.4548, 0.2739], ["Zr", 0.6898, 0.1004, 0.8648], ["Sr", 0.897, 0.2301, 0.0853], ["O", 0.3035, 0.8918, 0.4821], ["Zr", 0.3137, 0.7428, 0.5659], ["Sr", 0.3603, 0.9154, 0.0805], ["Sr", 0.2183, 0.1376, 0.2684], ["O", 0.9536, 0.8061, 0.7427], ["Sr", 0.12, 0.7111, 0.0523], ["Zr", 0.8814, 0.5684, 0.5117], ["N", 0.909, 0.2391, 0.6363], ["Sr", 0.2875, 0.6725, 0.8353], ["O", 0.0573, 0.95, 0.4109], ["O", 0.5695, 0.0471, 0.2256], ["Sr", 0.0341, 0.8007, 0.5787], ["Zr", 0.2551, 0.2593, 0.5624], ["N", 0.1963, 0.3247, 0.1135], ["N", 0.5301, 0.0278, 0.807], ["O", 0.3873, 0.1897, 0.6612], ["N", 0.5804, 0.3192, 0.2524], ["Sr", 0.4638, 0.6293, 0.339], ["Sr", 0.0792, 0.219, 0.7533], ["O", 0.1723, 0.1218, 0.601], ["O", 0.8053, 0.0778, 0.1829], ["Sr", 0.321, 0.9945, 0.6595], ["O", 0.211, 0.1045, 0.8771], ["Sr", 0.0913, 0.4557, 0.9705], ["Sr", 0.1185, 0.9134, 0.8465], ["Zr", 0.6378, 0.7667, 0.2077], ["Sr", 0.4499, 0.9737, 0.3673], ["Sr", 0.6344, 0.3446, 0.0248], ["Sr", 0.6545, 0.618, 0.7727], ["O", 0.9756, 0.8686, 0.9639], ["O", 0.0374, 0.262, 0.9405], ["N", 0.5619, 0.8427, 0.0694], ["Zr", 0.1639, 0.1816, 0.0208], ["Sr", 0.8579, 0.9064, 0.373], ["O", 0.8612, 0.7245, 0.4626], ["N", 0.6239, 0.5945, 0.2009], ["Sr", 0.6944, 0.1518, 0.3419], ["N", 0.4684, 0.6805, 0.5399], ["N", 0.8049, 0.0512, 0.4889], ["O", 0.5631, 0.4629, 0.6823], ["O", 0.0756, 0.7933, 0.2343], ["Sr", 0.8167, 0.352, 0.7913], ["Zr", 0.9504, 0.6246, 0.7828], ["O", 0.0934, 0.6309, 0.8645], ["O", 0.2306, 0.8197, 0.6905], ["O", 0.196, 0.7054, 0.4482], ["Zr", 0.3314, 0.4177, 0.1106], ["O", 0.681, 0.8241, 0.7594], ["O", 0.5527, 0.2317, 0.4865], ["Zr", 0.4602, 0.3361, 0.3693], ["Zr", 0.8427, 0.8614, 0.855], ["O", 0.1595, 0.2665, 0.4134], ["O", 0.0091, 0.6094, 0.6262], ["O", 0.6541, 0.5154, 0.9373], ["O", 0.8385, 0.0245, 0.7879]]}, "run_times": ["r²SCAN and HSE06 on the channel's crystal in our DFT code (4 atoms): 11 s on 16 vCPUs (Intel Xeon).", "melt, quench and vibrations of the glass with PET-MAD, 6 runs (102 atoms): 795 to 1,786 s each on 4 vCPUs (AMD EPYC, Intel Xeon).", "r²SCAN relaxation of the glass in our DFT code, 6 runs (102 atoms): 245 to 1,471 s each on 16 vCPUs (AMD EPYC, Intel Xeon).", "levels of the glass in our DFT code, once with HSE06 and twice with dielectric-dependent PBE0, 6 runs (102 atoms): 294 to 560 s each on 16 vCPUs (AMD EPYC, Intel Xeon).", "melt and quench of the insulator on the channel with PET-MAD, 10 runs (285 atoms): 606 to 1,648 s each on 16 vCPUs (AMD EPYC, Intel Xeon).", "r²SCAN relaxation of the stack in our DFT code, 10 runs (375 atoms): 519 to 2,625 s each on 16 vCPUs (AMD EPYC, Intel Xeon)."]}